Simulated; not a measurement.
{"series": "Capture at the levels of Au_Al in α-Al₂O₃", "what_changes": "the charge", "about": "These values are gathered from the members' own records, and the series may have further members that aren't given here. A pair of members is compared in the methods that have both. The methods disagree on it if two put it in opposite orders, each by more than any stated margin, and it's otherwise too close to tell if one is within that margin. Signs are counted likewise. A percentage is null where the mean size is within the margin. Agreement between methods doesn't show that they're right.", "quantities": [{"quantity": "the level above the valence band, in eV", "methods_and_checks": ["DFT, in supercells of 120 to 224 sites, with the screened hybrid HSE06, r²SCAN with 1/ε∞ of exact exchange (DD-r²SCAN), the middle-range hybrid HISS and plain r²SCAN. Each has its own band edges and its own curves, along the line between the two charges' minima. A small v is a vacancy. HSE06's levels passed their lab check, missing 55 measured ones, mostly in Si, Ge and GaN, by 0.13 eV on average (10% of the gap), while HISS's and r²SCAN's failed it. HSE06's differences within a host missed by 0.14 eV, nearly their own mean size, its only three in oxides were about 0.4 eV too shallow, and no gate oxide or silicon nitride was checked."], "members": [{"member": "(+2/+1)", "HSE06": 1.84, "DD-r²SCAN": 2.64, "HISS": 2.3, "r²SCAN": 1.19}, {"member": "(+1/0)", "HSE06": 2.49, "DD-r²SCAN": 3.23, "HISS": 2.94, "r²SCAN": 1.84}, {"member": "(0/-1)", "note": "Its own record has further notes.", "HSE06": 3.68, "DD-r²SCAN": 4.65, "HISS": 4.21, "r²SCAN": 3.07}, {"member": "(-1/-2)", "HSE06": 4.11, "DD-r²SCAN": 5.14, "HISS": 4.78, "r²SCAN": 3.44}], "agreement": {"margin": 0.03, "all methods": {"on_each_member's_sign": {"agree": 4, "disagree": 0}, "on_each_pair's_order": {"agree": 6, "disagree": 0}}, "DD-r²SCAN against HSE06": {"on_each_member's_sign": {"agree": 4, "disagree": 0}, "on_each_pair's_order": {"agree": 6, "disagree": 0}, "mean_difference": 0.885, "mean_absolute_difference_as_percent_of_the_mean_size": 29.2, "mean_absolute_difference_in_changes_between_members_as_percent_of_their_mean_size": 13.0}, "HISS against HSE06": {"on_each_member's_sign": {"agree": 4, "disagree": 0}, "on_each_pair's_order": {"agree": 6, "disagree": 0}, "mean_difference": 0.527, "mean_absolute_difference_as_percent_of_the_mean_size": 17.4, "mean_absolute_difference_in_changes_between_members_as_percent_of_their_mean_size": 9.1}, "r²SCAN against HSE06": {"on_each_member's_sign": {"agree": 4, "disagree": 0}, "on_each_pair's_order": {"agree": 6, "disagree": 0}, "mean_difference": -0.645, "mean_absolute_difference_as_percent_of_the_mean_size": 21.3, "mean_absolute_difference_in_changes_between_members_as_percent_of_their_mean_size": 2.3}}}, {"quantity": "the mean of the two charges' relaxation energies, in eV", "methods_and_checks": ["DFT, in supercells of 120 to 224 sites, with the screened hybrid HSE06, r²SCAN with 1/ε∞ of exact exchange (DD-r²SCAN), the middle-range hybrid HISS and plain r²SCAN. Each has its own band edges and its own curves, along the line between the two charges' minima. A small v is a vacancy. These missed their lab check: 20 in HSE06, mostly in GaN, were too large by 0.17 eV on average (53% of their mean), as an offset and not a factor, though changes within a host were good to 28%."], "members": [{"member": "(+2/+1)", "HSE06": 1.38, "DD-r²SCAN": 1.5, "HISS": 1.53, "r²SCAN": 1.2}, {"member": "(+1/0)", "HSE06": 1.4, "DD-r²SCAN": 1.51, "HISS": 1.54, "r²SCAN": 1.24}, {"member": "(0/-1)", "note": "Its own record has further notes.", "HSE06": 1.39, "DD-r²SCAN": 1.5, "HISS": 1.52}, {"member": "(-1/-2)", "HSE06": 1.64, "DD-r²SCAN": 1.73, "HISS": 1.75, "r²SCAN": 1.53}]}, {"quantity": "the classical barrier to capturing an electron, in eV, where the level is in the gap and the curves give one under 2.5", "methods_and_checks": ["DFT, in supercells of 120 to 224 sites, with the screened hybrid HSE06, r²SCAN with 1/ε∞ of exact exchange (DD-r²SCAN), the middle-range hybrid HISS and plain r²SCAN. Each has its own band edges and its own curves, along the line between the two charges' minima. A small v is a vacancy. These missed their lab check: half of 16 in HSE06 were 0.12 to 2.3 eV where the measured activation energy is under 0.09, so a high one doesn't show that the real capture is slow."], "members": [{"member": "(+2/+1)", "note": "HSE06's is over 2.5."}, {"member": "(+1/0)", "note": "HSE06's is over 2.5."}, {"member": "(0/-1)", "note": "Its own record has further notes. HSE06's and r²SCAN's rest on an extended curve."}, {"member": "(-1/-2)"}]}, {"quantity": "the classical barrier to capturing a hole, in eV, where the level is in the gap and the curves give one under 2.5", "methods_and_checks": ["DFT, in supercells of 120 to 224 sites, with the screened hybrid HSE06, r²SCAN with 1/ε∞ of exact exchange (DD-r²SCAN), the middle-range hybrid HISS and plain r²SCAN. Each has its own band edges and its own curves, along the line between the two charges' minima. A small v is a vacancy. These missed their lab check: half of 16 in HSE06 were 0.12 to 2.3 eV where the measured activation energy is under 0.09, so a high one doesn't show that the real capture is slow."], "members": [{"member": "(+2/+1)", "HSE06": 0.07, "r²SCAN": 0.0}, {"member": "(+1/0)", "note": "HSE06's, DD-r²SCAN's, HISS's and r²SCAN's rest on an extended curve."}, {"member": "(0/-1)", "note": "Its own record has further notes."}, {"member": "(-1/-2)", "note": "HSE06's, HISS's and r²SCAN's rest on an extended curve."}]}]}